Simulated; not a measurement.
{"formula": "CaZnH4", "space_group": "Cmcm", "property": "electric field gradients and quadrupole couplings", "method": {"name": "r²SCAN", "program": "dft", "known_error": "In our tests on 74 crystals, 83 quadrupole couplings of various elements lay typically 10% from the measured ones, and within 25% four times in five, though small ones can be far off."}, "notes": ["The gradients are for atoms at rest. Vzz is the tensor's principal value of largest size. A coupling is the size of eQVzz/h, for the isotope's tabulated quadrupole moment Q (Stone, IAEA, INDC(NDS)-0833, 2021). A site's number counts its element's sites in the structure's order.", "Our tests had no ²H.", "The remaining notes are on the crystal's structure and ground state.", "The gap in r²SCAN is typically 20 to 30% too narrow, by our tests."], "caution": "Some of these results are doubtful; see the notes after them.", "structure": {"cell": {"a": 6.799, "b": 6.131, "c": 6.969}, "sites": [["Ca", "4c", 0, 0.1432, 0.25], ["Zn", "4c", 0, 0.646, 0.25], ["H", "8f", 0, 0.1806, 0.5719], ["H", "8g", 0.1873, 0.4823, 0.25]], "relaxed_in": "r²SCAN", "starting_structure": "a calculated one, made by putting other elements into a structure from the Materials Project or the Crystallography Open Database and relaxing it with the learned potential PET-OMat"}, "values": {"sites": {"Ca": {"Vzz_1e21_V_per_m2": 1.62, "asymmetry": 0.49, "isotope": "43Ca", "quadrupole_coupling_size_MHz": 1.6, "highest_NQR_line_MHz": 0.335}, "Zn": {"Vzz_1e21_V_per_m2": 3.4, "asymmetry": 0.92, "Vzz_axis": "along c", "isotope": "67Zn", "quadrupole_coupling_size_MHz": 10.0, "highest_NQR_line_MHz": 2.69}, "H1": {"Vzz_1e21_V_per_m2": 0.82, "asymmetry": 0.45, "isotope": "2H", "quadrupole_coupling_size_MHz": 0.057, "highest_NQR_line_MHz": 0.049}, "H2": {"Vzz_1e21_V_per_m2": 0.7, "asymmetry": 0.62, "isotope": "2H", "quadrupole_coupling_size_MHz": 0.048, "highest_NQR_line_MHz": 0.044}}}, "ground_state": {"method": "r²SCAN", "program": "dft", "energy_above_hull_meV_per_atom": 15, "magnetic_order": "none"}, "notes_on_the_results": {"notes": ["Where the asymmetry is near 1, Vzz's sign and axis say little.", "The remaining notes are on the crystal's structure and ground state.", "The crystal lies 15 meV per atom above another structure of this formula, one built by analogy with a form of CaBeH₄, in space group P2_1/c."]}, "run_times": {"this_property": ["r²SCAN single point with electric field gradients (12 atoms, 256 k-points): 9 s on 4 vCPUs (Intel Xeon)."]}}